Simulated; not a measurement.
{"formula": "Sr2CaAl2P4", "space_group": "C2/m", "property": "orbital make-up of the electronic states", "method": {"name": "r²SCAN, with Löwdin's projections of the states", "program": "our DFT code", "known_error": "In our tests on 61 crystals, our DFT code and VASP agreed within 0.05 eV on a centre and 1 point on a share nine times in ten, but another choice of orbitals often changes a share by 10 to 60% of itself, and typically moves a centre by 0.1 eV, or by 0.3 for an early metal's d and 0.7 for a metal's p."}, "notes": ["Our DFT code projects the states on free atoms' orbitals, made orthogonal by Löwdin's method, and our own script averages over energy, so counts and shares are approximate.", "A shell's centre is the mean energy of the middle 80% of its filled states, over all its element's atoms, and its marks are the means around their 10% and 90% points. Its count includes its share of the bonds, so a formally empty shell has one too.", "Energies are from the valence-band top, and states are counted down to −17 eV. A shell may have gaps between its marks, so its centre is a mean and needn't be a level. Weight in a distant band can pull a mark far out, and the centre too.", "The shares of the highest filled and the lowest empty state are means over any states that are degenerate with them. Those within 0.3 eV can differ, since a flatter band nearby can outweigh that state.", "The rest of the states lies in shells that aren't named, such as most elements' outer s, or in no orbital, as between the atoms. Most metals' empty p shells aren't projected on, so their neighbours' counts and shares take in part of that weight.", "The empty d shells of Sr and Ca are projected on for the shares, and not for the counts.", "The d shells of Sr and Ca are wide enough to take in part of the neighbours' states, so their weight in the filled states can be too high."], "values": {"filled_shells": {"Al 3p": {"electrons_per_atom": 1.9, "centre_eV": null, "lower_mark_eV": null, "upper_mark_eV": -2.2}, "P 3p": {"electrons_per_atom": 4.5, "centre_eV": -2.47, "lower_mark_eV": -4.9, "upper_mark_eV": -0.8}}, "shares_within_0.3_eV_of_the_valence_band_top_percent": {"P 3p": 80, "Sr 4d": 10, "Al 3p": 2, "Ca 3d": 2, "the rest": 5}, "shares_within_0.3_eV_of_the_conduction_band_bottom_percent": {"Sr 4d": 33, "Al 3p": 25, "Ca 3d": 7, "P 3p": 3, "the rest": 31}, "shares_of_the_highest_filled_state_percent": {"P 3p": 84, "Sr 4d": 9, "Al 3p": 3, "the rest": 4}, "shares_of_the_lowest_empty_state_percent": {"Sr 4d": 35, "Al 3p": 23, "Ca 3d": 10, "P 3p": 1, "the rest": 31}}, "structure": {"cell": {"a": 15.344, "b": 3.957, "c": 7.379, "beta": 110.17}, "sites": [["Sr", "4i", 0.1214, 0, 0.5407], ["Ca", "2a", 0, 0, 0], ["Al", "4i", 0.3286, 0, 0.0207], ["P", "4i", 0.2135, 0, 0.1871], ["P", "4i", 0.4729, 0, 0.2561]], "relaxed_in": "r²SCAN", "starting_structure": "a calculated one from the Alexandria database"}, "ground_state": {"method": "r²SCAN", "program": "our DFT code", "energy_above_hull_meV_per_atom": 49, "magnetic_order": "none"}, "notes_on_the_results": {"notes": ["Part of Al 3p lies far down, among the s bands, which pull its lower mark down to −11.0 eV, and can pull its centre too, which comes out at −5.75 eV, so neither is given as a value.", "The remaining notes are on the crystal's structure and ground state.", "At its size, the gap in r²SCAN is typically 20 to 40% too narrow, by our tests, and can be under half the real one."]}, "run_times": {"this_property": ["Our DFT code, r²SCAN single point with density of states, 2 runs (9 atoms, 320 k-points, 1,800-point k-mesh for the density of states): 27 to 31 s each on 16 vCPUs (AMD EPYC).", "Of these, the runs added for the analysis of the shells (methods run: r²SCAN) used 7.2 vCPU-minutes.", "Of these, the runs added for the analysis of the band edges (methods run: r²SCAN) used 8.3 vCPU-minutes.", "A calculation may also rest on runs that weren't added for it."]}}